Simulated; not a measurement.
{"formula": "GdLuS3", "space_group": "Cmcm", "property": "relaxed structure and formation energy", "method": {"name": "r²SCAN", "program": "dft", "known_error": "On compounds other than oxides and halides in our tests, it missed measured formation enthalpies by 0.06 eV per atom and volumes by 1.6% on average. Its competing phases and elements may have used any of our builds. Put on one zero, their energies agreed within 0.13 meV per atom in nine of ten, but about one magnetic run in fifty ended in another state."}, "notes": ["A learned potential took the relaxation's first steps, and DFT finished it. No distortion of lower symmetry was looked for, except any that an order of spins or orbitals brings, so the crystal may be unstable against one.", "The hull is built from a list of measured and predicted phases of these elements, in the same method. Most of those were relaxed by a learned potential and then loosely by DFT, which in a few left the potential's cell as it was.", "A label such as S1 counts that element's sites, in the structure's order.", "r²SCAN can choose the wrong magnetic order, or give one to a crystal that really has none."], "caution": "Some of these results are doubtful; see the notes after them.", "structure": {"cell": {"a": 3.8, "b": 12.446, "c": 9.416}, "sites": [["Gd", "4c", 0, 0.2516, 0.25], ["Lu", "4a", 0, 0, 0], ["S", "4c", 0, 0.9086, 0.25], ["S", "8f", 0, 0.3571, 0.5666]], "relaxed_in": "r²SCAN", "before_relaxation": {"source": "a guess, made by putting other elements into another crystal's structure, and relaxing or resizing it with learned potentials", "space_group": "Cmcm", "cell": {"a": 3.813, "b": 12.469, "c": 9.427}, "sites": [["Gd", "4c", 0, 0.2517, 0.25], ["Lu", "4a", 0, 0, 0], ["S", "4c", 0, 0.909, 0.25], ["S", "8f", 0, 0.3578, 0.5663]]}}, "values": {"formation_energy_eV_per_atom": -2.344, "energy_above_hull_meV_per_atom": 6, "cohesive_energy_eV_per_atom": 5.79, "band_gap_eV": 0.95, "gap_is_direct": false, "least_direct_gap_eV": 1.35, "density_g_per_cm3": 6.39, "volume_Å3_per_atom": 22.27, "magnetic_order": "ferromagnetic", "kind_of_order_is_decided_in_this_method": false, "net_moment_μB_per_formula_unit": 7.0, "dimensions_of_bonding": 3, "is_polar": false, "nearest_neighbours_Å": {"Lu–S": 2.61, "Gd–S": 2.73}, "neighbours": {"Gd": "8 S (2 at 2.73, 4 at 2.90 and 2 at 3.26 Å)", "Lu": "6 S (2 at 2.61 and 4 at 2.68 Å) [LuS₆ octahedron, angles 86 to 94°]", "S1": "2 Lu at 2.61 Å and 2 Gd at 2.73 Å", "S2": "2 Lu at 2.68 Å and 3 Gd (2 at 2.90 and 1 at 3.26 Å)"}, "shortest_distances_of_other_pairs_Å": {"Gd–Gd": 3.8, "Lu–Lu": 3.8, "Gd–Lu": 3.92}, "lowest_mixture_of_other_formulas": [{"formula": "GdLu3S6", "space_group": "P2_1/m", "share_of_atoms": 0.667, "formation_energy_eV_per_atom": -2.335, "structure_is_from": "the Materials Project"}, {"formula": "Gd2S3", "space_group": "Pnma", "share_of_atoms": 0.333, "formation_energy_eV_per_atom": -2.356, "structure_is_from": "the Materials Project"}], "energy_above_that_mixture_meV_per_atom": -2}, "notes_on_the_results": {"notes": ["The lowest orders that were compared lie within 1 meV per magnetic atom of each other, so in this method the crystal would order only below about 10 K, if at all, unless other pairs of spins couple more strongly.", "Through its 8 S, Gd shares faces with 2 Gd, edges with 4 Gd and 6 Lu, and corners with 4 Lu. Through its 6 S, Lu shares edges with 6 Gd and 2 Lu, and corners with 4 Gd and 2 Lu (Lu–S–Lu 128°).", "The formation energy is relative to ferromagnetic hcp Gd, hcp Lu (ferromagnetic in r²SCAN, unlike the real metal; the moments lower that metal by about 25 meV per Lu atom) and orthorhombic S₈.", "The crystal lies 6 meV per atom above another structure of this formula, one built by analogy with a form of SmLuSe₃, in space group P2_1/m. That structure has a formation energy of −2.350 eV per atom and 22.7 Å³ per atom, and is listed with 20 atoms in its primitive cell. On its own mesh of k-points, that structure's gap is 1.3 eV in r²SCAN (a full calculation may find another magnetic order, and a gap that differs by about 1 eV).", "The relaxed crystal is itself among the listed phases, one built by analogy with a form of NdLuS₃.", "The magnetic order is undecided, since the lowest states are too close to rank with confidence.", "The gap depends on the order: in r²SCAN and on the same k-points, another state, with opposed spins and no net moment, has a gap that is 0.09 eV wider.", "The band gap is indirect, from Γ to the zone-boundary point k = (0, 1, 0). Both edges of the gap belong to the majority spin. The least direct gap within one spin lies at a point near k = (0, 0.75, 0). Here k is in the reciprocal axes of the conventional cell.", "At its size, the gap in r²SCAN is typically 20 to 40% too narrow, by our tests, and can be under half the real one."]}, "run_times": {"relaxation_and_ground_state": ["The learned potential PET-OMat, first guess at the structure, which DFT may not use (10 atoms): 8 s on 4 vCPUs (AMD EPYC).", "r²SCAN single point, 10 runs (spin-polarised): from 8 s (10 atoms, 80 k-points, light settings) to 41 s (10 atoms, 192 k-points) on 4 vCPUs, summing to 3.4 min.", "r²SCAN single point, 5 runs (spin-polarised): from 5 s (20 atoms, 40 k-points, light settings) to 35 s (40 atoms, 24 k-points, light settings) on 16 vCPUs, summing to 67 s.", "r²SCAN relaxation (10 atoms, 96 k-points, spin-polarised, 6 steps): 8 s on 16 vCPUs (AMD EPYC).", "r²SCAN single point with band energies, 2 runs (10 atoms, 160 k-points, spin-polarised): 10 s (bands at 16 k-points) and 35 s (bands at 131 k-points) on 16 vCPUs (Intel Xeon).", "Together these used 46 vCPU-minutes."]}}